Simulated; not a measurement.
{"property": "capture of carriers at a defect's level", "host": "wurtzite GaN", "formula": "GaN", "space_group": "P6_3mc", "defect": "Fe on a site of Ga next to S on a site of N", "symbol": "Fe_Ga–S_N", "level": "(+1/0)", "series": ["Capture at the levels of Fe_Ga–S_N in wurtzite GaN", "Capture at the (+1/0) level of Fe_Ga in wurtzite GaN, alone and with a neighbouring defect", "Capture at the (+1/0) level of S_N in wurtzite GaN, alone and with a neighbouring defect"], "method": "Every value is calculated by DFT, and not measured, in our plane-wave PAW DFT code. Each is under its method's name: the screened hybrid HSE06; DD-r²SCAN, which is r²SCAN with a share of 1/ε∞ = 0.184 of unscreened exact exchange; the middle-range hybrid HISS; or plain r²SCAN, whose gap is too narrow. The cell has 156 sites, on r²SCAN's lattice, with one mean-value k-point and smooth cutoffs centred on 480 eV (HSE06 and HISS) and 510 eV (DD-r²SCAN and r²SCAN). Each charge's start came from a search of many sites, shapes and spins in r²SCAN and HSE06, on an earlier build. HSE06 relaxed those starts. To find two states that a downhill path joins, one charge's structure is then given the other charge and relaxed. Each method relaxed both states at those spins, and followed each along the line through the minima, with closed shells kept unpolarised. Lower electronic states were searched for at both minima's structures, and not at the other points. The points take a looser SCF tolerance than the default, which moved a test's energy by under 0.2 meV. Where the carrier leaves its orbital on the defect, the difference of the two curves is extended as a straight line. Levels have Kumagai and Oba's correction (Phys. Rev. B 89, 195205), and count from that method's own band edges. The ions beyond the cell are added, as a second vibration that a point charge displaces, to the relaxation energies, Huang–Rhys factors, light, barriers and cross-sections. Cross-sections follow Alkauskas, Yan and Van de Walle (Phys. Rev. B 90, 075202), on each method's anharmonic curves. All take HSE06's electron–phonon coupling with the bands within 26 meV of the edge, uncorrected for the cell's charge, and a point charge's Sommerfeld factor at HSE06's harmonic mean mass. That analysis is by our own code. There is no spin–orbit coupling, dispersion term, vibrational entropy or narrowing of the gap by vibrations.", "lab_check": {"result": "This kind missed most of the marks that were set before it was compared with measurements. Only its levels passed. The figures are HSE06's, mostly for Si, Ge and GaN, and no gate oxide or silicon nitride was checked.", "levels": "Passed in HSE06 and DD-r²SCAN, and missed in the other two. 55 of 57 were found, and missed by 0.13 eV on average (10% of the gap), and by up to 0.67. DD-r²SCAN's missed by 0.13, HISS's by 0.18 and r²SCAN's by 0.28. Differences within a host missed by 0.14 eV, which is 90% of their mean size, though those over 0.2 eV had the right sign in 93% of pairs. The only three in oxides (Ga₂O₃ and ZnO) were all about 0.4 eV too shallow (34 to 71% of their depth). HSE06's gaps of GaN and AlN are 8% too narrow, and the other hybrids' 5 to 16% too wide. Oxides' gaps may be further off.", "relaxation_energies": "Missed. 20 were too large by 0.17 eV on average (53% of the measured mean), as an offset and not a factor, and the other hybrids' were larger still. In GaN about 0.07 eV of that comes from how the measured ones are defined. Changes within a host were good to 28%, and those over 0.1 eV had the right sign in 96% of pairs. Ten phonon energies were 37% too low, largely as they leave out the ions beyond the cell.", "light": "Missed. All 16 energies were too low, by 0.45 eV on average (17%; DD-r²SCAN's missed by 12% and HISS's by 11%) and by up to 1.3 in ZnO, though changes over 0.2 eV within a host all had the right sign. Ten widths in GaN were within 11% on average, but their order was unreliable.", "cross_sections": "Missed badly. 30 of 44 got a value. The 16 that release under three times their relaxation energy were off by a median factor of 10, and by up to 10⁵. The other 14 were off by a median factor of about 6,000, and by up to 10¹⁰ or more, nearly all too low, as were all 7 at attractive centres.", "barriers": "Missed. The cross-sections' own had a value for only 11, which missed by 0.02 eV on average, or as much as their size. Of the 16 classical barriers on the curves, 8 were under 0.1 eV, and the rest were 0.12 to 2.3 eV. So a high barrier or a small cross-section here doesn't show that the real capture is slow."}, "known_error": "A random sample, of 69 levels of 25 defects, was repeated in HSE06 in a cell about twice as large, at one k-point. In gaps over 2 eV the levels moved by 0.3% of the gap on average, the relaxation energies by 1.5% of their mean and the barriers by 5% of theirs. In narrower gaps those were 1.3%, 7% and 27%, the last mostly in a few cases. Cross-sections typically moved under twofold, but at worst by over 10⁵ (in Ge). By the later, fuller set of those repeats, about one in nine distances between the minima, and one in seven Huang–Rhys factors, moved by 10% or more. Searching 26 crossings in all coordinates changed their barriers by about 20% of their mean, and lowered 5 by over 0.1 eV. In a small cell, VASP's HSE06 repeated 172 sums of the two relaxation energies to 0.3% of their mean in the wider gaps, and to 0.5% in the narrower. In one more it ended in another electronic state, and was 55% higher. A barrier that rests on an extended curve is rough. Searching 61 defects again, with three times the random moves, found a lower state at 7 of their 183 stable charges (4%).", "definitions": "Q is the mass-weighted distance along the straight line from the higher charge's minimum (x = 0) to the lower's (x = 1). A charge's relaxation energy is its energy at the other's structure above its own minimum. Its phonon energy is from the cell's curvature along Q about that minimum, and its Huang–Rhys factor counts the phonons in its relaxation. A barrier on the curves is the least classical energy at which the two states meet, with the carrier at its band's edge. Tunnelling or a crossing off the line can make a real activation energy far lower, and a repulsive centre's field adds to it. Marcus's is (released − λ)²/4λ, for the mean relaxation energy λ, where the two are within twofold. A capture is inverted if it releases more than the final charge's relaxation energy. Light's energies are vertical ones, between the level and that band's edge. They're given where they lie in the gap and both charges keep the carrier on the defect, and don't show that it glows. A width is at half height, for a Gaussian. It takes one vibration along the line for all those in the cell, and so is narrower than they would give wherever soft and stiff ones both take part. A cross-section is for direct capture by many phonons alone, into one final structure, and is the coefficient over √(3kT/m), with the density-of-states mass. It leaves out capture through excited or hydrogen-like states, other vibrations, Auger capture and light, so a real one can be far larger. The carrier is taken to be in its band, though many oxides trap holes by themselves. A host's atom between the sites, with an empty site beside it, has sometimes just swung aside by about 1 Å, with its bonds whole. A small v is a vacancy.", "band_gap_eV": {"HSE06": 3.21, "DD-r²SCAN": 3.69, "HISS": 4.06, "r²SCAN": 2.36}, "level_above_valence_band_eV": {"HSE06": 1.86, "DD-r²SCAN": 2.18, "HISS": 1.92, "r²SCAN": 1.57}, "distance_between_the_minima_u½Å": {"HSE06": 1.07, "DD-r²SCAN": 1.09, "HISS": 1.04, "r²SCAN": 1.15}, "longest_move_of_an_atom_Å": {"HSE06": 0.09, "DD-r²SCAN": 0.09, "HISS": 0.09, "r²SCAN": 0.1}, "part_of_each_relaxation_energy_from_ions_beyond_the_cell_eV": 0.14, "states": [{"charge": 1, "net_spin_μB": 5, "structure_in_HSE06": "One Fe lies 0.42 Å from a 4-fold site of Ga, with 3 N at 1.93 Å and 1 S at 2.29 Å. One S lies on a 4-fold site of N, with 3 Ga at 2.26 Å and 1 Fe at 2.29 Å. Those two atoms are 2.29 Å apart.", "relaxation_energy_eV": {"HSE06": 0.49, "DD-r²SCAN": 0.51, "HISS": 0.55, "r²SCAN": 0.44}, "phonon_energy_meV": {"HSE06": 52, "DD-r²SCAN": 52, "HISS": 57, "r²SCAN": 44}, "Huang_Rhys_factor": {"HSE06": 8.3, "DD-r²SCAN": 8.6, "HISS": 8.6, "r²SCAN": 8.2}}, {"charge": 0, "net_spin_μB": 4, "structure_in_HSE06": "One Fe lies 0.42 Å from a 4-fold site of Ga, with 3 N at 1.97 to 2.05 Å and 1 S at 2.29 Å. One S lies on a 4-fold site of N, with 3 Ga at 2.23 to 2.24 Å and 1 Fe at 2.29 Å. Those two atoms are 2.29 Å apart.", "relaxation_energy_eV": {"HSE06": 0.48, "DD-r²SCAN": 0.5, "HISS": 0.54, "r²SCAN": 0.43}, "phonon_energy_meV": {"HSE06": 49, "DD-r²SCAN": 49, "HISS": 54, "r²SCAN": 42}, "Huang_Rhys_factor": {"HSE06": 8.5, "DD-r²SCAN": 8.8, "HISS": 8.9, "r²SCAN": 8.4}}], "electron_capture": {"reaction": "Fe_Ga–S_N(+1) + e⁻ → Fe_Ga–S_N(0)", "centre": "attractive", "energy_released_eV": {"HSE06": 1.36, "DD-r²SCAN": 1.51, "HISS": 2.13, "r²SCAN": 0.8}, "barrier_rests_on_an_extended_curve_in": "HSE06, DD-r²SCAN, HISS and r²SCAN", "barrier_on_the_curves_eV": {"r²SCAN": 0.08}, "Marcus's_barrier_eV": {"HSE06": 0.39, "DD-r²SCAN": 0.51, "HISS": 1.16, "r²SCAN": 0.08}, "emitted_light_eV": {"HSE06": 0.87, "DD-r²SCAN": 1.01, "HISS": 1.59, "r²SCAN": 0.37}, "its_width_at_0_K_eV": {"HSE06": 0.4, "DD-r²SCAN": 0.4, "HISS": 0.43}, "absorbed_light_that_frees_the_carrier_eV": {"HSE06": 1.85, "DD-r²SCAN": 2.01, "HISS": 2.68, "r²SCAN": 1.23}, "doubts_on_the_cross_section": "An attractive centre often captures much faster through its hydrogen-like states.", "direct_multiphonon_cross_section_at_300_K_cm²": {"HSE06": 7.6e-19, "DD-r²SCAN": 1e-19, "HISS": 1.2e-23, "r²SCAN": 2.4e-16}, "its_range_among_the_hybrids_in_decades": 4.8, "in_HSE06": {"coupling_eV_per_u½Å": 0.0088, "coupling_taken_at": "Fe_Ga–S_N(0)", "Sommerfeld_factor_at_300_K": 7.4, "coefficient_at_300_K_cm³_per_s": 2e-11, "cross_section_cm²": {"150 K": 7.8e-19, "450 K": 1.3e-18}, "its_activation_energy_near_300_K_eV": 0.02}}, "hole_capture": {"reaction": "Fe_Ga–S_N(0) + h⁺ → Fe_Ga–S_N(+1)", "centre": "neutral", "energy_released_eV": {"HSE06": 1.86, "DD-r²SCAN": 2.18, "HISS": 1.92, "r²SCAN": 1.57}, "Marcus's_barrier_eV": {"HSE06": 0.96, "DD-r²SCAN": 1.41, "HISS": 0.87, "r²SCAN": 0.75}, "emitted_light_eV": {"HSE06": 1.37, "DD-r²SCAN": 1.68, "HISS": 1.38, "r²SCAN": 1.13}, "its_width_at_0_K_eV": {"HSE06": 0.41, "DD-r²SCAN": 0.41, "HISS": 0.44, "r²SCAN": 0.37}, "absorbed_light_that_frees_the_carrier_eV": {"HSE06": 2.34, "DD-r²SCAN": 2.68, "HISS": 2.47, "r²SCAN": 2.0}, "doubts_on_the_cross_section": "In HSE06 the capture releases over three times its relaxation energy, where one vibration gives far too little, and other routes usually take over. The coupling is that of one of several orbitals of nearly the same energy, so the carrier's own may differ.", "direct_multiphonon_cross_section_at_300_K_cm²": {"HSE06": 3.2e-23, "DD-r²SCAN": "under 1e-24", "HISS": 9.5e-23, "r²SCAN": 7.3e-22}, "in_HSE06": {"coupling_eV_per_u½Å": 0.0052, "coupling_taken_at": "Fe_Ga–S_N(+1)", "Sommerfeld_factor_at_300_K": 1.0, "coefficient_at_300_K_cm³_per_s": 3.2e-16, "cross_section_cm²": {"150 K": 1.2e-23, "450 K": 1.6e-22}, "its_activation_energy_near_300_K_eV": 0.08}}, "agreement_between_methods": {"the_level_lies": {"in the gap's upper half": "HSE06, DD-r²SCAN and r²SCAN", "in the gap's lower half": "HISS"}, "the_lower_barrier_on_the_curves_is": {"the electron's": "HSE06, DD-r²SCAN and r²SCAN", "the hole's": "HISS"}, "the_electron's_capture_is": {"inverted": "HSE06, DD-r²SCAN, HISS and r²SCAN"}, "the_hole's_capture_is": {"inverted": "HSE06, DD-r²SCAN, HISS and r²SCAN"}, "range_of_λ_among_the_hybrids_as_percent_of_its_mean": 11}, "atoms_in_HSE06": {"orbital_that_takes_the_carrier": "By Löwdin's projections at x = 0.5 and one k-point, which can make like atoms differ, it has 88% on Fe1 (mostly d), and 0% on the half of the atoms that is furthest from the defect.", "bonds_and_near_distances_that_change_most_Å_from_+1_to_0": ["N3–Fe1 1.926 → 2.053", "Ga4–N3 1.958 → 1.909", "N1–Fe1 1.926 → 1.973", "N2–Fe1 1.926 → 1.970", "N3–Ga6 1.944 → 1.902", "N3–Ga5 1.944 → 1.902"], "columns": "atom | place at x = 0, in Å from the defect's middle | move to x = 1, in Å | moments at x = 0 and 1, in μB | Bader charges likewise", "nearest_atoms": ["Fe1 | 0.00 0.00 -1.15 | 0.00 -0.08 0.00 | 3.98 3.47 | 1.55 1.21", "S1 | 0.00 0.00 1.15 | 0.00 0.00 -0.01 | 0.13 0.07 | -1.05 -1.07", "N1 | -1.65 -0.95 -1.43 | -0.07 -0.03 -0.02 | 0.17 0.08 | -1.66 -1.70", "N2 | 1.65 -0.95 -1.42 | 0.08 -0.03 -0.02 | 0.17 0.08 | -1.66 -1.70", "N3 | 0.00 1.91 -1.42 | 0.00 0.05 -0.01 | 0.17 0.05 | -1.66 -1.69", "Ga1 | 0.00 2.11 1.95 | 0.00 -0.02 -0.01 | 0.01 0.00 | 1.63 1.62", "Ga2 | -1.83 -1.05 1.95 | 0.02 0.01 -0.01 | 0.01 0.01 | 1.63 1.62", "Ga3 | 1.83 -1.05 1.95 | -0.02 0.01 -0.01 | 0.01 0.01 | 1.63 1.62", "Ga4 | 0.01 1.89 -3.38 | 0.00 -0.01 0.04 | 0.02 0.01 | 1.69 1.68", "Ga5 | 1.60 2.77 -0.74 | -0.02 -0.01 -0.01 | 0.02 0.01 | 1.70 1.69", "Ga6 | -1.60 2.77 -0.74 | 0.02 -0.01 -0.01 | 0.02 0.01 | 1.70 1.69"]}, "curves_in_HSE06": {"columns": "x | Q in u½Å | the cell's energy in eV above its own minimum, of Fe_Ga–S_N(+1) | of Fe_Ga–S_N(0). Brackets mark a point that the curve leaves out, as one charge's electrons are changing their state there or before it, and a dash one that wasn't obtained.", "points": ["-2.45 | -2.61 | 2.625 | –", "-1.84 | -1.97 | 1.420 | –", "-1.24 | -1.33 | 0.617 | –", "-0.62 | -0.67 | 0.149 | (0.836)", "0.00 | 0.00 | 0.000 | 0.339", "0.25 | 0.27 | 0.023 | 0.189", "0.50 | 0.53 | 0.090 | 0.083", "0.75 | 0.80 | 0.199 | 0.021", "1.00 | 1.07 | 0.348 | 0.000", "1.65 | 1.76 | 0.915 | 0.135", "2.37 | 2.53 | 1.827 | 0.591", "3.13 | 3.34 | 3.068 | 1.391", "3.94 | 4.21 | 4.688 | 2.590"]}, "host_crystal": {"primitive_cell_Å": ["3.1839 0.0000 0.0000", "-1.5920 2.7574 0.0000", "0.0000 0.0000 5.1846"], "supercell_matrix": [[3, -1, 1], [-2, -3, 2], [1, -2, -2]], "nearest_image_Å": 12.6, "means_over_directions_in_r²SCAN": {"optical_permittivity": 5.43, "static_permittivity": 9.95, "mean_longitudinal_optical_phonon_meV": 91}, "masses_of_one_band_and_valley_in_HSE06": {"electron": {"density_of_states": 0.2, "harmonic_mean": 0.2}, "hole": {"density_of_states": 1.4, "harmonic_mean": 0.51}}}, "run_times": ["HSE06 relaxation and search for lower electronic states in our DFT code, 3 runs (156 atoms): 29 to 57 s each on one H100.", "HSE06 in our DFT code: both charges' relaxations, the points of both curves, and the searches for lower electronic states (156 atoms): 297 s on one H100.", "HSE06 relaxation of the perfect supercell, and band edges in the primitive cell, in our DFT code (156 atoms): 19 s on one H200.", "HSE06 electron–phonon couplings with the band edges in our DFT code (156 atoms): 174 s on one H100.", "DD-r²SCAN in our DFT code: both charges' relaxations, the points of both curves, and the searches for lower electronic states (156 atoms): 338 s on one H100.", "DD-r²SCAN relaxation of the perfect supercell, and band edges in the primitive cell, in our DFT code (156 atoms): 17 s on one H200.", "HISS in our DFT code: both charges' relaxations, the points of both curves, and the searches for lower electronic states (156 atoms): 368 s on one H100.", "HISS relaxation of the perfect supercell, and band edges in the primitive cell, in our DFT code (156 atoms): 28 s on one H200.", "r²SCAN in our DFT code: both charges' relaxations, the points of both curves, and the searches for lower electronic states (156 atoms): 2,530 s on 32 vCPUs (AMD EPYC 9755).", "r²SCAN relaxation of the perfect supercell, and band edges in the primitive cell, in our DFT code (156 atoms): 12 s on one H200."]}